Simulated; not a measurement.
{"film": "hydrogenated amorphous silicon carbide (SiC:H) with 42% H", "gas": "Cl₂", "method": "Plane-wave PAW DFT in VASP 6.6.1, at Γ, in fixed periodic cells with one neutral molecule or atom of the gas. The learned potential PET-MAD-S 1.6, with D3, proposed the sites and paths, and chose the optimiser's steps. Any structure here was then relaxed on r²SCAN+rVV10's own forces, with a cutoff of 400 eV and VASP's standard PAW datasets for most non-metals. Those settings also gave the vibrations, and leave multiple bonds such as N₂'s about 1% too long. Energies are single points at those structures, with more accurate datasets and a cutoff of 600 eV, in r²SCAN+rVV10, rev-vdW-DF2, PBE0-D3(BJ) and r²SCAN. The last lacks long-range dispersion, and any of them may prefer another site or path than the first's. Spin is assumed to be absent. Energies have no zero-point or thermal term, unless they say so.", "cells": "The film is modelled by 5 periodic cells, with no surface, which were chosen from 12 for a low energy and a wide gap. Each was built from chosen groups, with no dangling bond, by Wooten, Winer and Weaire's bond switching on our own rough springs, at a chosen 1.95 g/cm³, so its chemistry is assumed, and a deposited film has more defects. The learned potential PET-MAD-S 1.6 then relaxed each, with or without a brief anneal, and kept whichever of 70 or more local disturbances lowered it, and r²SCAN+rVV10 relaxed it to zero stress. This case tried 5 of them, with their atoms relaxed again in VASP.", "check_against_measurements": "This case has no verdict of its own. r²SCAN+rVV10's medians, with zero-point energy, were compared with measurements by marks that were set beforehand. For He, Ne, H₂, O₂, Ar and N₂ in plain, melt-quenched amorphous SiO₂ they're 0.07 eV from silica glass's heats of solution on average, and five bind too strongly. That passes the mark of 0.1 eV, but is 64% of their mean size, so it shows little more than that they're small. SiO₂ of ordinary density that was built by bond switching does the same.", "known_errors": "These are in r²SCAN+rVV10, with percentages of the values' mean size. A case's cells scatter by 0.12 eV (33%) on average, as a standard deviation, so a median of five is itself rough. In cells of 22 films, nearly all of light elements, eight k-points, relaxing at the final settings, or single points in a second code (our DFT code) each moved the value by at most 0.006 eV (under 2%) on average, as did eight copies of the cell with one molecule, in the learned potential. A harder search from another seed found a site more than 0.05 eV lower in 1 of 30 cells, by 0.38 eV (57% of that one).", "film_alone": {"atoms_in_a_cell": {"Si": 40, "C": 44, "H": 60}, "density_g_per_cm3": 1.96, "median_gap_at_Γ_eV": {"r²SCAN+rVV10": 3.07, "rev-vdW-DF2": 2.79, "PBE0-D3(BJ)": 4.47, "r²SCAN": 3.1}}, "definitions": "A cell's energy of solution is that of moving one molecule or atom from the vacuum to the lowest site found in that cell, and is negative where it binds. The gas has to stay whole, with no new covalent bond, though it may bind to a metal's ion, and H₂O, NH₃, HF and H₂ to any cation. The potential relaxed it from dozens of starts in each cell, and r²SCAN+rVV10 from the lowest few of those. A real film also has rare sites that cells so small lack, which could hold the first of a gas more tightly. The gas's vibrations are harmonic, with the film held. One whose force constant is negative or under 0.05 eV/Å² is listed as soft, and is raised to that wherever it's used. The film's strain energy is that of its atoms as they stand, with the gas taken away, minus the relaxed film's. Two of the film's atoms count as bonded up to 0.33 Å beyond their covalent radii's sum, but not a metal to a metal, Si or Ge, nor two cations that only share an edge. A bond is listed as broken or made only if their distance also changes by more than 0.5 Å.", "cells_with_a_value": 3, "doubts": ["Some of these results are doubtful; see the notes after them."], "free_gas_in_r²SCAN+rVV10": {"bonds_Å": [1.98], "wavenumbers_per_cm": [560]}, "median_energy_of_solution_eV": {"r²SCAN+rVV10": -0.26, "rev-vdW-DF2": -0.25, "PBE0-D3(BJ)": -0.17, "r²SCAN": 0.22}, "methods_with_dispersion_agree": {"on_the_sign": true, "spread_eV": 0.09, "as_a_percent_of_r²SCAN+rVV10's": 35}, "r²SCAN+rVV10's_median_with_the_gas's_zero-point_energy_eV": -0.23, "by_cell": {"cell 1": {"energy_above_the_free_gas_eV": {"r²SCAN+rVV10": 0.48, "rev-vdW-DF2": 0.42, "PBE0-D3(BJ)": 0.47, "r²SCAN": 1.03}, "r²SCAN+rVV10": {"zero-point_energy_above_the_free_gas's_eV": 0.04, "gas's_wavenumbers_per_cm": [100, 140, 160, 170, 210, 370], "gas's_bonds_Å": [2.064], "nearest_contacts_Å": "Cl···H 2.22, Cl···C 2.38, Cl···H 2.46, Cl···H 2.51, Cl···H 2.55, Cl···H 2.57", "gas's_Bader_charge": -0.28, "from_its_centre_to_the_untouched_film's_nearest_atom_Å": 2.26, "film's_largest_move_Å": "H 0.48", "film's_strain_energy_eV": 0.33, "film's_bonds_changed": "none", "gas's_atoms_from_its_centre_Å": "Cl 0.95 -0.21 -0.34; Cl -0.95 0.21 0.34", "film's_atoms_within_4_Å_of_that_centre": "H -0.08 -2.16 0.98; H 0.15 1.23 -2.16; H -0.61 -1.80 -1.95; H 1.68 1.59 1.65; H -0.05 2.94 0.13; H -0.10 2.04 2.25; C -1.04 -2.56 1.33; H -2.11 1.33 -1.86; H 2.49 0.11 -1.90; H 0.86 -0.95 -2.91; H 2.83 -1.40 0.83; H -1.59 2.80 -0.64; Si -1.52 -1.24 2.63; H 1.66 -2.84 -0.03; H 2.94 1.35 -0.70; C -2.76 -0.06 1.86; C -0.63 3.33 -0.72; C 0.06 -0.60 3.43; C -0.88 -2.86 -1.84; Si 1.92 -0.47 2.95; Si -1.93 -2.98 -0.33; Si 0.21 2.68 -2.35; C 2.39 1.25 2.41; C 3.26 0.84 -1.61; C -3.28 -1.66 -0.90; C -0.85 2.14 3.04; C 2.88 -1.65 1.88; Si -2.54 1.73 2.35; C -2.48 0.98 -2.83"}}, "cell 3": {"energy_above_the_free_gas_eV": {"r²SCAN+rVV10": -0.26, "rev-vdW-DF2": -0.25, "PBE0-D3(BJ)": -0.17, "r²SCAN": 0.22}, "r²SCAN+rVV10": {"zero-point_energy_above_the_free_gas's_eV": 0.03, "gas's_wavenumbers_per_cm": [80, 100, 120, 150, 210, 340], "gas's_bonds_Å": [2.096], "nearest_contacts_Å": "Cl···H 1.90, Cl···H 2.42, Cl···H 2.53, Cl···H 2.63, Cl···H 2.66, Cl···H 2.70", "gas's_Bader_charge": -0.24, "from_its_centre_to_the_untouched_film's_nearest_atom_Å": 2.17, "film's_largest_move_Å": "H 0.68", "film's_strain_energy_eV": 0.23, "film's_bonds_changed": "none", "gas's_atoms_from_its_centre_Å": "Cl -0.99 0.02 -0.34; Cl 0.99 -0.02 0.34", "film's_atoms_within_4_Å_of_that_centre": "H -1.18 0.71 2.20; H 0.56 2.61 -0.14; H 1.05 1.91 -1.62; H 0.93 -2.01 1.70; H -0.83 -2.62 -0.63; H 2.74 -0.12 1.08; C 0.87 2.89 -1.16; H -1.29 1.95 -2.29; H -1.60 -2.47 1.46; H 2.03 2.30 1.23; H 1.25 -2.69 -1.75; H -1.61 -2.04 -2.27; C -1.97 0.36 2.87; H -1.94 2.95 0.35; H -3.31 0.24 -1.33; H 3.12 0.83 -1.72; H -1.66 -0.65 -3.34; Si -0.89 3.30 -1.83; Si -3.23 -0.82 2.13; Si 3.82 0.90 0.63"}}, "cell 4": {"energy_above_the_free_gas_eV": {"r²SCAN+rVV10": -0.5, "rev-vdW-DF2": -0.52, "PBE0-D3(BJ)": -0.45, "r²SCAN": -0.04}, "r²SCAN+rVV10": {"zero-point_energy_above_the_free_gas's_eV": 0.02, "gas's_wavenumbers_per_cm": [80, 80, 90, 130, 140, 400], "gas's_bonds_Å": [2.05], "nearest_contacts_Å": "Cl···H 2.07, Cl···H 2.48, Cl···H 2.51, Cl···H 2.57, Cl···H 2.61, Cl···H 2.68", "gas's_Bader_charge": -0.17, "from_its_centre_to_the_untouched_film's_nearest_atom_Å": 2.67, "film's_largest_move_Å": "H 0.19", "film's_strain_energy_eV": 0.06, "film's_bonds_changed": "none", "gas's_atoms_from_its_centre_Å": "Cl 0.75 -0.54 0.43; Cl -0.75 0.54 -0.43", "film's_atoms_within_4_Å_of_that_centre": "H -1.75 -2.11 -0.07; H -1.09 -1.21 -2.28; H -0.56 -2.20 2.08; H 2.22 -1.72 1.29; H -1.76 2.49 0.74; H 1.56 2.73 -0.56; H 3.11 -0.62 -0.67; H 0.49 2.47 -2.11; H -2.07 1.24 -2.45; H 0.46 1.14 -3.22; H 0.17 -3.45 -0.35; H 0.56 0.68 3.45; H 3.19 0.56 1.53; H 0.33 -0.59 -3.64; H 2.25 0.14 -2.98; C -2.36 -2.98 -0.33; C -1.84 -1.78 -2.83; H 3.14 1.79 -1.33; H -2.97 0.96 2.26; C 0.27 2.22 -3.15; C 0.10 -2.65 2.84"}}}, "notes_on_the_results": {"doubts": ["The gas broke up or bonded to the film in 409 of the learned potential's 470 relaxations to a site, and in r²SCAN+rVV10's runs at 5 of 9 sites. Those runs are left out. Many starts force it into tight places, so that share isn't a likelihood. Such a reaction could hold it more tightly, or carry it through in another form.", "There is no value in cells 2 and 5. The gas reacted at each site that r²SCAN+rVV10 tried."]}, "run_times": ["r²SCAN+rVV10 relaxation and vibrations of the free gas, in VASP (2 atoms): 328 s on 16 vCPUs (AMD EPYC).", "single points in r²SCAN+rVV10, then rev-vdW-DF2, then r²SCAN, then PBE0-D3(BJ), in VASP, 9 runs (2 to 146 atoms): 321 to 1,477 s each on 16 vCPUs (AMD EPYC, Intel Xeon).", "r²SCAN+rVV10 relaxation of the film alone, in VASP, 5 runs (144 atoms): 176 to 213 s each on 16 vCPUs (AMD EPYC, Intel Xeon).", "the search for sites and paths with the learned potential PET-MAD-S 1.6, 5 runs (146 atoms): 685 to 1,527 s each on 16 vCPUs (AMD EPYC).", "r²SCAN+rVV10 relaxation of the gas at a site, in VASP, 9 runs (146 atoms): 203 to 723 s each on 16 vCPUs (AMD EPYC, Intel Xeon).", "single points in r²SCAN+rVV10, in VASP, 3 runs (144 atoms): 188 to 269 s each on 16 vCPUs (AMD EPYC).", "r²SCAN+rVV10 vibrations of the gas in the held film, in VASP, 3 runs (146 atoms): 719 to 1,129 s each on 16 vCPUs (AMD EPYC, Intel Xeon)."]}